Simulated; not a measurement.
{"formula": "MgSiP2", "space_group": "Pna2_1", "property": "band gap under pressure", "method": {"name": "r²SCAN, from cells of slightly less and more volume with the shape and atoms relaxed, at 0 K", "program": "dft", "known_error": "In our tests of r²SCAN on nine mostly stiff crystals without moments, the gap's dE/d ln V was on average 1.0 eV from the measured one and its dE/dP 7 meV per GPa, though a soft crystal's error per GPa can be many times that."}, "notes": ["The remaining notes are on the crystal's structure and ground state.", "The gap in r²SCAN is typically 20 to 30% too narrow, by our tests."], "caution": "Some of these results are doubtful; see the notes after them.", "values": {"gap_slope_with_pressure_meV_per_GPa": -11.1, "gap_slope_with_log_volume_eV": 0.87, "least_direct_gap_slope_with_log_volume_eV": 1.68, "hydrostatic_bulk_modulus_GPa": 78.3}, "structure": {"cell": {"a": 6.574, "b": 8.04, "c": 6.349}, "sites": [["Mg", "4a", 0.0881, 0.1205, 0], ["Si", "4a", 0.0694, 0.626, 0.0038], ["P", "4a", 0.0524, 0.6072, 0.3593], ["P", "4a", 0.1029, 0.1458, 0.3997]], "relaxed_in": "r²SCAN", "starting_structure": "a calculated one from the Alexandria database"}, "ground_state": {"method": "r²SCAN", "program": "dft", "energy_above_hull_meV_per_atom": 0, "band_gap_eV": 2.12, "magnetic_order": "none"}, "notes_on_the_results": {"notes": ["With 2% less and more volume (steps of 0.02 in ln V), and the shape and atoms relaxed, the pressure changes by +1.63 and −1.50 GPa, which is a bulk modulus of 78.3 GPa. Each 1% of volume changes a by 0.38%, b by 0.28% and c by 0.34%.", "The r²SCAN gap changes by −18 meV when squeezed and by +16 meV when stretched, so dE/d ln V is 0.87 eV and dE/dP is −11.1 meV per GPa.", "The least direct gap changes by −35 meV when squeezed and by +33 meV when stretched, so its dE/d ln V is 1.68 eV and its dE/dP is −21.5 meV per GPa.", "A slope of under 1 eV in the volume is within the method's error, so even its sign is unsure."]}, "run_times": {"this_property": ["r²SCAN relaxation in a fixed cell, 6 runs (16 atoms, 120 k-points): from 10 s (2 steps) to 21 s (4 steps) on 16 vCPUs (AMD EPYC), summing to 95 s.", "r²SCAN single point with band energies, 3 runs (16 atoms, 36 k-points, bands at 49 k-points): 8 to 10 s each on 16 vCPUs (AMD EPYC), summing to 27 s.", "Together these used 33 vCPU-minutes."]}}